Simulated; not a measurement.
{"film": "amorphous In–Ga–Zn oxide (In:Ga:Zn = 2:1:2)", "defect": "an added H₂ molecule", "series": "H₂ molecules in amorphous In–Ga–Zn oxide (In:Ga:Zn = 2:1:2), from site to site", "method": "Plane-wave PAW DFT in our DFT code, at the one k-point (¼, ¼, ¼) and at the film's own fixed lattice. r²SCAN found the structures, with the middle of a smooth cutoff at 330 eV in the searches and then at 540 eV. HSE06, DD-PBE0 and HISS are single points at those structures, at 510 eV. DD-PBE0 has 1/ε∞ = 0.265 of exact exchange, by the film's calculated ε∞, and HISS is a double range-separated hybrid. An even number of electrons was relaxed without spin, and then tested for a lower magnetic state in r²SCAN, but in the hybrids only at saddles with a narrow gap. \"HSE06, relaxed\" is no single point, but has each structure converged again in HSE06. At each charge DFT relaxed starting structures about the site, and for a full shell that stayed there a learned potential proposed more. The lowest form at the site was taken, which needn't be the lowest in the cell. Where hops were searched, it then settled, step by step, into any lower minimum that it reaches with its electrons kept, either over less than 0.2 eV or, if that minimum is no hop away, by a way no higher than its lowest hop. Values are for the settled form unless they say otherwise. Only intact H₂ was searched, and a split pair may lie lower. Its turning is treated as a harmonic vibration, which is crude in a wide void. A formation energy has the Fermi level at the conduction edge, counts O from ½O₂ and H from ½H₂ at rest, and has Kumagai and Oba's correction for a charge's images. A level (q/q′) is the Fermi level at which those charges tie. Levels are counted from the same method's conduction edge in the perfect cell, with its atoms at rest, so a negative one is in the gap and a positive one in the band. That edge is at Γ, from a 2×2×2 mesh. Electrons that spread over more than a quarter of the atoms are the band's, and give no value. Atoms' shares and charges, lengths and harmonic wavenumbers are r²SCAN's. A free energy adds the ideal gas and three modes for each atom that comes or goes, and no other change in the film's vibrations or edges. To see whether the glass itself had relaxed, each full shell's form was undone, with any missing O put back in the best of up to 25 holes. A form one hop away wasn't, and may include such a gain. It's the end of one of the lowest few hops, and others may end lower. In, Ga and Zn count as bonded to O within 2.65, 2.35 and 2.5 Å, and to H within 2.45, 2.2 and 2.25. A bond to O is broken or made if it passes that by 0.15 Å on both sides. Coordinates are in Å from the O, the vacant site, the H or the middle of two H.", "film's_making": "The film is modelled by 7 cubic, periodic and stoichiometric cells of 161 atoms, with no surface and no hydrogen of their own. A learned potential cooled each from a melt, at 10 K/ps from 1,900 to 700 K, at no pressure. 1 more of this film's cells was dropped for beginning to crystallise. r²SCAN relaxed the cells to zero pressure, though a cube keeps a shear stress of about 1 GPa, and aged them: it put a vacancy (neutral, and +2) or a proton at each O, or a hydride beside each metal atom, relaxed, undid that and relaxed again, and kept any form that was over 0.04 eV lower with no O–O or metal–metal bond. A wider search can still find lower ones. A sputtered or ALD film isn't made so, and its structure may differ.", "known_errors": "At 34 sites r²SCAN's search was repeated with twice the effort and another seed. Of their 60 forms, 49 kept their energy within 0.05 eV. Seven came out lower, by up to 0.4 eV (about 30% of r²SCAN's gap), and four higher, by up to 0.75. Forms in five compositions were relaxed again in cells eight times as large, in r²SCAN at the lower cutoff and with no new search. Some bare vacancies then gave their electrons to the band, and fell by 0.4 to 1.5 eV (30% of r²SCAN's gap or more), so the small cell can hold forms that a film wouldn't. They were all three neutral ones whose filled level lay within 0.3 eV of the conduction edge, three of 13 from there to 0.7, and seven of nine at +1 within 0.6, but none of 13 deeper forms. With electrons kept at the defect, 39 levels moved by 0.05 eV (root mean square; 4% of that gap), and 81 formation energies by 0.06, but 20 others, in which more than five atoms move over 0.5 Å, by 0.18 (15%). At the same structures, 16 r²SCAN levels differed in VASP by 0.04 eV, and 40 formation energies by 0.07 (root mean squares; 3 and 5% of the gap). From each method's conduction edge, 29 levels lay on average 0.57 eV higher in r²SCAN than in the RPA with G₀W₀'s edge, and 0.40 higher in HSE06 (19 and 14% of G₀W₀'s gap). DD-PBE0's and HISS's differed from the RPA's by 2 and 5% of it (root mean squares), though their gaps are 17% wider.", "lab_check": "We found no measured energy of H₂ in such a film, so that is unchecked. In crystalline ZnO, r²SCAN's harmonic H–H stretch was 1.4% under the one that measured lines imply.", "cell": {"atoms": "In28 Ga14 Zn28 O91", "side_Å": 12.71, "film's_density_g/cm³": 6.03}, "site": "cell 2, site 118, an O that was chosen beside its cell's widest void", "cell's_gap_eV": {"r²SCAN": 1.16, "HSE06": 2.25, "DD-PBE0": 3.09, "HISS": 3.15, "HSE06, relaxed": 2.33}, "charges": [{"charge": "0", "starting_structures": "33, of which 4 went to another place or bonding", "hydrogen_is": "H₂", "hydrogen": [{"nearest_O_Å": 2.4, "other_H_Å": 0.75, "Bader_charge_e": -0.05}, {"nearest_O_Å": 2.303, "other_H_Å": 0.75, "Bader_charge_e": 0.03}], "from_the_chosen_site_Å": 2.51, "film's_change": {"furthest_move": "O by 0.10 Å"}, "atoms_within_3.5_Å_xyz": "H 0.28 0.22 0.12; H -0.28 -0.22 -0.12; O -1.50 -0.95 -1.93; O 2.18 1.56 -0.47; O -2.38 1.13 1.01; O 2.07 -1.84 0.62; Zn 2.03 -1.46 -1.37; Zn -1.80 -0.37 2.20; In 1.75 -0.64 2.30; O -0.61 2.34 -1.74; Zn -1.45 2.60 0.11; O -0.19 -0.05 3.09; O -2.61 -1.49 0.83; In 1.43 1.64 -2.41; O 1.29 -0.47 -2.98; O 1.91 1.40 2.29; Zn 1.63 2.80 0.91; In -2.09 1.03 -2.45", "H's_wavenumbers_cm⁻¹": [4254, 546, 482, 377, 332, 263], "formation_energy_eV": {"r²SCAN": 0.06, "HSE06": 0.18, "DD-PBE0": 0.17, "HISS": 0.12, "HSE06, relaxed": 0.18}, "a_lower_form_one_hop_away": {"hop": "from H₂ to one H on metal and a hydroxyl", "barrier_in_r²SCAN_eV": 0.43, "formation_energy_eV": {"r²SCAN": -0.17, "HSE06": -0.1, "DD-PBE0": -0.11, "HISS": -0.07}}, "to_add_for_a_free_energy_eV": {"for its H, against 0.05 bar of H₂": {"100 °C": 0.58, "250 °C": 0.79, "400 °C": 0.99}}}], "note_on_the_runs": "A run of rough relaxations has up to four, with the time of all and the steps of the longest.", "run_times": ["rough r²SCAN relaxations of a search, in our DFT code, 11 runs (161 to 163 atoms): 48 to 728 s each on 8 vCPUs (AMD EPYC).", "relaxations with a learned potential, and not DFT (163 atoms): 7 s on one shared H100.", "r²SCAN relaxation and single point, in our DFT code (163 atoms): 148 s on 8 vCPUs (AMD EPYC).", "single points in HSE06, DD-PBE0, HISS, with the search for lower states, in our DFT code, 2 runs (161 to 163 atoms): 35 to 36 s each on one H200.", "HSE06 relaxation and single point, in our DFT code, 2 runs (161 to 163 atoms): 22 s each on one H200.", "r²SCAN force constants by finite differences, in our DFT code (163 atoms): 264 s on 8 vCPUs (AMD EPYC).", "the molecule H₂ in each method, in our DFT code (2 atoms): 104 s on one H200.", "r²SCAN relaxation and single point, in our DFT code (161 atoms): 11 s on one H200.", "single points in r²SCAN, HSE06, DD-PBE0, HISS, with the search for lower states, in our DFT code (161 atoms): 107 s on one H200.", "single points in HSE06, with the search for lower states, in our DFT code (161 atoms): 33 s on one H200."]}